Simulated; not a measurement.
{"formula": "Sr2Cu2US5", "space_group": "C2/m", "property": "Bader charges", "method": {"name": "r²SCAN, with Bader's analysis of the density", "program": "our DFT code", "known_error": "In our tests on over 100 crystals, our DFT code's and VASP's mean charges of an element differed by 0.01 e in the median, and by about 0.3 e at most, in perchlorates, where our DFT code's match a calculation with all the electrons."}, "notes": ["Sites are numbered by element in the order of the structure's list, and are given only where an element's atoms differ by 0.05 e or more.", "A Bader charge is not an oxidation state: in a salt it's usually smaller, and in an alloy it also counts how the atoms share the space.", "Our own script averages the atoms' charges, and gives any maximum of the density on a bond between two like atoms of a non-metal or metalloid to those atoms.", "The values leave out spin–orbit coupling.", "The remaining notes are on the crystal's structure and ground state.", "A partly filled 5f shell has several states in r²SCAN, and a calculation can end in one that is up to 0.1 eV per atom above the lowest, with another gap and another ranking of the magnetic orders.", "The ground state's moments on uranium are the spins alone, without the orbital moments that spin–orbit coupling brings. The real moments on uranium, and their order, may be quite different, or they may vanish.", "r²SCAN puts the filled 5f levels of uranium too high and the empty ones too low, so the real gap may be much wider than r²SCAN's.", "The ground state's two gaps alone don't show whether spin–orbit coupling has inverted the bands.", "With spin–orbit coupling a gap in r²SCAN is usually too narrow, unless the bands are inverted, so it needn't be nearer the real one than the gap without.", "r²SCAN can choose the wrong magnetic order, or give one to a crystal that really has none."], "caution": "The crystal's structure or ground state is in some doubt; see the notes after the results.", "values": {"mean_charges_e": {"Sr": 1.55, "Cu": 0.46, "U": 2.03, "S": -1.21}, "charges_of_unlike_sites_e": {"S1": -1.3, "S2": -1.16, "S3": -1.22}, "mean_basin_volumes_Å3": {"Sr": 18.7, "Cu": 13.2, "U": 19.1, "S": 27.0}}, "structure": {"cell": {"a": 13.061, "b": 3.981, "c": 9.323, "beta": 116.04}, "sites": [["Sr", "4i", 0.1712, 0, 0.6996], ["Cu", "4i", 0.4408, 0, 0.6991], ["U", "2a", 0, 0, 0], ["S", "2d", 0, 0.5, 0.5], ["S", "4i", 0.1551, 0, 0.3065], ["S", "4i", 0.3842, 0, 0.0729]], "relaxed_in": "r²SCAN", "starting_structure": "a calculated one from the Materials Project"}, "ground_state": {"method": "r²SCAN", "program": "our DFT code", "energy_above_hull_meV_per_atom": 0, "magnetic_order": "ferromagnetic", "kind_of_order_is_decided_in_this_method": false}, "notes_on_the_results": {"notes": ["The remaining notes are on the crystal's structure and ground state.", "The magnetic order is undecided, since the lowest states are too close to rank with confidence."]}, "run_times": {"this_property": ["Our DFT code, r²SCAN single point with Bader charges (10 atoms, 216 k-points, spin-polarised): 49 s on 16 vCPUs (AMD EPYC)."]}}